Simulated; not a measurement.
{"formula": "V6WRu5", "space_group": "Cmmm", "property": "relaxed structure and formation energy", "method": {"name": "r²SCAN", "program": "dft", "known_error": "On magnetic metals in our tests, it missed measured formation enthalpies by 0.08 eV per atom and volumes by 2% on average. Its competing phases and elements may have used any of our builds. Put on one zero, their energies agreed within 0.13 meV per atom in nine of ten, but about one magnetic run in fifty ended in another state."}, "notes": ["A learned potential took the relaxation's first steps, and DFT finished it. No distortion of lower symmetry was looked for, except any that an order of spins or orbitals brings, so the crystal may be unstable against one.", "The values with spin–orbit coupling rest on a further run, with no atom moved and the spins started along c. All the others leave it out.", "The hull is built from a list of measured and predicted phases of these elements, in the same method. Most of those were relaxed by a learned potential and then loosely by DFT, which in a few left the potential's cell as it was.", "In our tests the cohesive energies of 22 transition metals missed by 0.4 eV per atom on average, and a compound carries its elements' errors in proportion.", "The states at the Fermi level are averaged over about 0.1 eV.", "A label such as V1 counts that element's sites, in the structure's order.", "The formation energy is relative to bcc V, bcc W and hcp Ru.", "Our list of phases has no other structure of this formula, so none was compared.", "r²SCAN can give a metal moments that are too large, or that the real one lacks, and can choose the wrong order."], "values": {"formation_energy_eV_per_atom": -0.294, "energy_above_hull_meV_per_atom": 20, "cohesive_energy_eV_per_atom": 5.92, "band_gap_eV": 0.0, "states_at_fermi_level_per_eV_per_atom": 0.9, "unenhanced_sommerfeld_coefficient_mJ_per_K2_per_mol_of_atoms": 2.13, "density_g_per_cm3": 10.15, "volume_Å3_per_atom": 13.57, "magnetic_order": "ferromagnetic", "kind_of_order_is_decided_in_this_method": true, "net_moment_μB_per_formula_unit": 2.96, "formation_energy_with_spin_orbit_eV_per_atom": -0.291, "band_gap_with_spin_orbit_eV": 0.0, "states_at_fermi_level_with_spin_orbit_per_eV_per_atom": 0.9, "dimensions_of_bonding": 3, "is_polar": false, "nearest_neighbours_Å": {"V–Ru": 2.59, "V–W": 2.59}, "neighbours": {"V1": "2 W at 2.60 Å, 6 Ru (2 at 2.60, 2 at 2.62 and 2 at 2.63 Å) and 6 V (4 at 2.99, 1 at 3.00 and 1 at 3.01 Å)", "V2": "1 W at 2.59 Å, 7 Ru (2 at 2.59, 4 at 2.60 and 1 at 2.61 Å) and 6 V at 2.99 to 3.03 Å", "W": "8 V (4 at 2.59 and 4 at 2.60 Å) and 6 Ru (2 at 3.00 and 4 at 3.03 Å)", "Ru1": "8 V (4 at 2.59 and 4 at 2.60 Å), 2 W at 3.00 Å and 4 Ru at 3.01 Å", "Ru2": "8 V (2 at 2.59, 4 at 2.60 and 2 at 2.63 Å), 4 Ru (2 at 2.95 and 2 at 3.00 Å) and 2 W at 3.03 Å", "Ru3": "8 V (4 at 2.60, 2 at 2.61 and 2 at 2.62 Å) and 6 Ru (2 at 2.99, 2 at 3.00 and 2 at 3.01 Å)"}, "lowest_mixture_of_other_formulas": [{"formula": "V5Ru3", "space_group": "Cmmm", "share_of_atoms": 0.625, "formation_energy_eV_per_atom": -0.367, "structure_is_from": "Alexandria"}, {"formula": "V3Ru5", "space_group": "Pbam", "share_of_atoms": 0.292, "formation_energy_eV_per_atom": -0.29, "structure_is_by_analogy": true}, {"formula": "W", "share_of_atoms": 0.083}], "energy_above_that_mixture_meV_per_atom": 20}, "structure": {"cell": {"a": 4.245, "b": 12.766, "c": 6.008}, "sites": [["V", "4k", 0, 0, 0.2494], ["V", "8n", 0, 0.3349, 0.2494], ["W", "2b", 0.5, 0, 0], ["Ru", "2c", 0.5, 0, 0.5], ["Ru", "4i", 0, 0.1696, 0], ["Ru", "4j", 0, 0.1677, 0.5]], "relaxed_in": "r²SCAN", "before_relaxation": {"source": "a calculated one from the Alexandria database", "space_group": "Cmmm", "cell": {"a": 4.27, "b": 12.85, "c": 6.038}, "sites": [["V", "4k", 0, 0, 0.2478], ["V", "8n", 0, 0.3363, 0.2484], ["W", "2b", 0.5, 0, 0], ["Ru", "2c", 0.5, 0, 0.5], ["Ru", "4i", 0, 0.1703, 0], ["Ru", "4j", 0, 0.1683, 0.5]]}}, "run_times": {"relaxation_and_ground_state": ["The learned potential PET-OMat, first guess at the structure, which DFT may not use (12 atoms): 10 s on 4 vCPUs (AMD EPYC).", "r²SCAN single point, 3 runs (12 atoms): from 14 s (270 k-points, light settings) to 22 s (540 k-points) on 4 vCPUs (AMD EPYC), summing to 51 s.", "r²SCAN single point, 20 runs (spin-polarised): from 9 s (12 atoms, 270 k-points, light settings) to 2.0 min (24 atoms, 210 k-points, light settings) on 16 vCPUs (AMD EPYC), summing to 8.2 min.", "r²SCAN relaxation, 3 runs (12 atoms): from 11 s (216 k-points, 6 steps) to 34 s (540 k-points, spin-polarised, 4 steps) on 16 vCPUs (AMD EPYC), summing to 65 s.", "r²SCAN single point, 7 runs (24 atoms, spin-polarised, light settings): from 77 s (135 k-points) to 5.3 min (160 k-points) on 16 vCPUs (AMD EPYC), summing to 18 min.", "r²SCAN single point with band energies (12 atoms, 540 k-points, bands at 220 k-points, spin-polarised): 28 s on 16 vCPUs (AMD EPYC).", "r²SCAN single point with density of states (12 atoms, 144 k-points, 1,152-point k-mesh for the density of states, spin-polarised): 19 s on 16 vCPUs (AMD EPYC).", "r²SCAN+SOC single point with density of states (12 atoms, 144 k-points, 1,152-point k-mesh for the density of states): 61 s on 16 vCPUs (AMD EPYC).", "Together these used 7.8 vCPU-hours."]}}